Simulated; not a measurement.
{"formula": "BeFeGe2O6", "space_group": "C2/c", "property": "relaxed structure and formation energy", "method": {"name": "r²SCAN+U (U = 2.5 eV on Fe)", "program": "dft", "known_error": "On oxides and halides with a U in our tests, it missed measured formation enthalpies by 0.03 eV per atom and volumes by 1% on average. Its competing phases and elements may have used any of our builds. Put on one zero, their energies agreed within 0.13 meV per atom in nine of ten, but about one magnetic run in fifty ended in another state."}, "notes": ["A learned potential took the relaxation's first steps, and DFT finished it. No distortion of lower symmetry was looked for, except any that an order of spins or orbitals brings, so the crystal may be unstable against one.", "The hull is built from a list of measured and predicted phases of these elements, in the same method. Most of those were relaxed by a learned potential and then loosely by DFT, which in a few left the potential's cell as it was.", "The energies of the metals with a U, and of O₂, F₂ and Cl₂, each have a shift that is fitted to measured formation enthalpies.", "A label such as O1 counts that element's sites, in the structure's order.", "The formation energy is relative to hcp Be, Fe's fitted energy, diamond Ge and O₂'s fitted energy.", "Our list of phases has no other structure of this formula, so none was compared.", "In our tests on oxides, the gap in r²SCAN with a U missed measured ones by 0.5 eV on average, and was about as often too wide as too narrow.", "r²SCAN+U can choose the wrong magnetic order, or give one to a crystal that really has none."], "caution": "Some of these results are doubtful; see the notes after them.", "values": {"formation_energy_eV_per_atom": -2.029, "energy_above_hull_meV_per_atom": 50, "band_gap_eV": 2.25, "gap_is_direct": false, "least_direct_gap_eV": 2.33, "density_g_per_cm3": 4.52, "volume_Å3_per_atom": 11.25, "magnetic_order": "antiferromagnetic", "kind_of_order_is_decided_in_this_method": false, "net_moment_μB_per_formula_unit": 0.0, "dimensions_of_bonding": 3, "is_polar": false, "nearest_neighbours_Å": {"Be–O": 1.62, "Ge–O": 1.72, "Fe–O": 2.07}, "neighbours": {"Be": "4 O (2 at 1.62 and 2 at 1.66 Å) [BeO₄, with angles of 100, 106 and 137°]", "Fe": "6 O (2 at 2.07, 2 at 2.17 and 2 at 2.31 Å)", "Ge": "4 O at 1.72 to 1.77 Å [GeO₄ tetrahedron, angles 104 to 118°]", "O1": "1 Be at 1.62 Å, 1 Ge at 1.72 Å and 1 Fe at 2.17 Å", "O2": "1 Be at 1.66 Å, 1 Ge at 1.77 Å and 2 Fe at 2.07 and 2.31 Å", "O3": "2 Ge at 1.75 and 1.76 Å (128° apart)"}, "shortest_distances_of_other_pairs_Å": {"Be–Fe": 2.77, "Be–Ge": 3.07, "Ge–Ge": 3.16, "Fe–Ge": 3.34, "Fe–Fe": 3.39}, "lowest_mixture_of_other_formulas": [{"formula": "Be2GeO4", "space_group": "R-3", "share_of_atoms": 0.35, "formation_energy_eV_per_atom": -2.579, "structure_is_from": "the Materials Project"}, {"formula": "Fe2GeO4", "space_group": "Fd-3m", "share_of_atoms": 0.35, "formation_energy_eV_per_atom": -1.718, "structure_is_from": "the Materials Project"}, {"formula": "GeO2", "space_group": "P4_2/mnm", "share_of_atoms": 0.3, "formation_energy_eV_per_atom": -1.917, "structure_is_from": "the Materials Project"}], "energy_above_that_mixture_meV_per_atom": 50}, "structure": {"cell": {"a": 9.662, "b": 9.492, "c": 5.308, "beta": 112.35}, "sites": [["Be", "4e", 0, 0.1928, 0.25], ["Fe", "4e", 0, 0.8891, 0.25], ["Ge", "8f", 0.1883, 0.4101, 0.6903], ["O", "8f", 0.1001, 0.2548, 0.5493], ["O", "8f", 0.1135, 0.0877, 0.167], ["O", "8f", 0.1385, 0.445, 0.97]], "relaxed_in": "r²SCAN+U (U = 2.5 eV on Fe)", "before_relaxation": {"source": "a calculated one from the Alexandria database", "space_group": "C2/c", "cell": {"a": 9.815, "b": 9.591, "c": 5.376, "beta": 112.52}, "sites": [["Be", "4e", 0, 0.1932, 0.25], ["Fe", "4e", 0, 0.8886, 0.25], ["Ge", "8f", 0.1897, 0.4099, 0.6875], ["O", "8f", 0.0988, 0.2554, 0.5487], ["O", "8f", 0.1125, 0.0882, 0.1687], ["O", "8f", 0.1404, 0.4453, 0.9667]]}}, "notes_on_the_results": {"notes": ["The lowest orders that were compared lie within 1 meV per magnetic atom of each other, so in this method the crystal would order only below about 10 K, if at all, unless other pairs of spins couple more strongly.", "Through its 4 O, Be shares edges with 3 Fe, and corners with 4 Ge. Through its 6 O, Fe shares edges with 3 Be and 2 Fe, and corners with 6 Ge. Through its 4 O, Ge shares corners with 2 Be, 3 Fe and 2 Ge (Ge–O–Ge 128°).", "The magnetic order is undecided, since the lowest states are too close to rank with confidence.", "The gap depends on the order: in r²SCAN+U and on the same k-points, another state, with a net moment of 4.0 μB per formula unit, has a gap that is 0.12 eV narrower.", "Occupations of the d shells' natural orbitals, out of 1 for each spin, with U = 2.5 eV on Fe: Fe, majority 1.00 × 4, 0.99 and minority 0.99, 0.11, 0.08, 0.03 × 2.", "The electrons with a U may settle in several states, and this is the lowest that a search found in this cell.", "The band gap is indirect, from the zone-boundary point k = (1, 0, −0.5) to Γ. The least direct gap lies at Γ. Here k is in the reciprocal axes of the conventional cell."]}, "run_times": {"relaxation_and_ground_state": ["The learned potential PET-OMat, first guess at the structure, which DFT may not use (20 atoms): 13 s on 4 vCPUs (AMD EPYC).", "r²SCAN+U single point, 10 runs (20 atoms): from 15 s (32 k-points, light settings) to 47 s (45 k-points, spin-polarised) on 4 vCPUs (Intel Xeon), summing to 5.9 min.", "r²SCAN+U single point, 10 runs (spin-polarised): from 9 s (40 atoms, 16 k-points, light settings) to 37 s (20 atoms, 168 k-points) on 16 vCPUs, summing to 2.8 min.", "r²SCAN+U search for the lowest filling of the orbitals, 2 runs (20 atoms, 12 k-points, spin-polarised, light settings): 38 s to 12 min each on 4 vCPUs (Intel Xeon).", "r²SCAN+U relaxation (20 atoms, 40 k-points, spin-polarised, 6 steps): 12 s on 16 vCPUs (Intel Xeon).", "r²SCAN+U single point with band energies, 2 runs (20 atoms, 168 k-points, spin-polarised): 39 s (bands at 20 k-points) and 45 s (bands at 106 k-points) on 16 vCPUs (Intel Xeon).", "Together these used 2.4 vCPU-hours."]}}